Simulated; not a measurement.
{"formula": "Lu2Ru0.5Ti1.5O7", "space_group": "Fd-3m", "property": "random alloy", "of": {"alloy": "Lu2(Ru1-xTix)2O7", "x": 0.75}, "method": {"name": "r²SCAN on a special quasirandom cell of 88 atoms, at 0 K and without the entropy of mixing; the gap is HSE06's without spin–orbit coupling, from that cell's highest filled level to its lowest empty one", "program": "The DFT code, and icet 4.0 for the arrangement", "known_error": "In our one test on a magnet of a 4d or 5d metal HSE06's gap was about 2 eV wider than the measured one, and in 44 magnetic insulators of 3d metals it missed by 0.7 eV on average."}, "notes": ["The gap is that of one small arrangement, whose outermost levels may lie on a few atoms, so it can differ in a larger cell.", "In our tests two codes' mixing energies differed by up to 1.3 meV per atom, which here would be 0.04 eV in the interaction parameter.", "Without a U, r²SCAN's gap in a compound with moments on an open d shell can be several times too narrow, or missing.", "HSE06 can hold up the moments of an open d shell, and open a false gap in a compound that is really a metal, or make a real gap far too wide.", "r²SCAN can choose the wrong magnetic order for an end member, or give one to a crystal that really has none.", "Spin–orbit coupling is left out, though it is strong on Ru, and can change or remove the moments, and with them the order and any gap.", "The cell holds only 4 Ru atoms, so it is a rough stand-in for a random alloy.", "The distances are means over each shared site's 6 nearest atoms.", "The formation energy is relative to hcp Lu (ferromagnetic in r²SCAN, unlike the real metal; the moments lower that metal by about 25 meV per Lu atom), hcp Ru, ω-Ti (lower in r²SCAN than its usual form) and O₂ molecules."], "structure": {"origin_choice": 2, "cell": {"a": 10.017}, "sites": [["Lu", "16c", 0, 0, 0], [{"Ru": 0.25, "Ti": 0.75}, "16d", 0.5, 0.5, 0.5], ["O", "8a", 0.125, 0.125, 0.125], ["O", "48f", 0.4161, 0.125, 0.125]], "relaxed_in": "r²SCAN", "starting_structure": "one between the relaxed Lu2Ru2O7 and Lu2Ti2O7, both begun in the structure of Lu2Ru2O7, which is a calculated one from the Materials Project"}, "values": {"band_gap_eV": 2.25, "mixing_energy_meV_per_atom": 6.6, "interaction_parameter_eV_per_shared_site": 0.194, "formation_energy_eV_per_atom": -3.297, "net_spin_moment_μB_per_atom": 0.0, "mean_sizes_of_spin_moments_in_atomic_spheres_μB": {"Ru": 1.2}, "density_g_per_cm3": 7.72, "volume_Å3_per_atom": 11.42, "volume_above_vegards_law_percent": 0.1, "mean_nearest_neighbour_distances_Å": {"Ru–O": 1.99, "Ti–O": 1.95}}, "ground_state": {"method": "r²SCAN", "program": "dft", "energy_above_hull_meV_per_atom": 21}, "notes_on_the_results": {"notes": ["By a learned potential, Lu2Ti2O7 would distort in this structure and gain 4 meV per atom. Its energy and volume leave that out, while the alloy's cell was free to distort, so the mixing energy may be too low, and the departure from Vegard's law may be the distortion's.", "Among measured and predicted phases the hull is of Lu2Ti2O7 (P2_1) and Lu2Ru2O7 (Fd-3m), and lies 14 meV per atom below the end members in this structure, from which the mixing energy is taken.", "The cell's spins were started in the antiferromagnetic order that was found for Lu2Ru2O7. No other start was tried, so a lower state may exist, and a real alloy's spins may be disordered. The mixing energy is taken from each end member's own lowest state, which for Lu2Ti2O7 has no moments.", "The search for the arrangement kept half of the Ti atoms on the sites of each direction of spin, as a random alloy has them on average.", "The structure is the supercell's average, in Lu2Ru2O7's symmetry, and the atoms lie up to 0.18 Å from its sites. A learned potential took the relaxation's first steps, and DFT finished it."]}, "run_times": {"this_property": ["r²SCAN single point, 4 runs (22 atoms): from 10 s (5×5×5 k-mesh, light settings) to 20 s (128 k-points, spin-polarised, light settings) on 4 vCPUs (AMD EPYC), summing to 62 s.", "r²SCAN single point, 11 runs (spin-polarised): from 8 s (22 atoms, 5×5×5 k-mesh, light settings) to 24 min (88 atoms, 45 k-points) on 16 vCPUs, summing to 28 min.", "r²SCAN relaxation, 4 runs (spin-polarised): from 13 s (22 atoms, 6×6×6 k-mesh, 5 steps) to 8.3 min (88 atoms, 3×3×3 k-mesh, 7 steps) on 16 vCPUs, summing to 11 min.", "r²SCAN single point with band energies, 5 runs (spin-polarised): from 51 s (44 atoms, 72 k-points, bands at 8 k-points) to 36 min (88 atoms, 45 k-points, bands at 63 k-points) on 16 vCPUs, summing to 1.7 h.", "The learned potential PET-MAD, first guess at the structure, which DFT may not use (22 atoms): 10 s on 4 vCPUs (AMD EPYC).", "r²SCAN single point, 2 runs (22 atoms): 14 s (4×4×4 k-mesh, spin-polarised) and 14 s (6×6×6 k-mesh) on 4 vCPUs (AMD EPYC).", "r²SCAN relaxation (22 atoms, 4×4×4 k-mesh, 5 steps): 14 s on 4 vCPUs (AMD EPYC).", "r²SCAN single point with band energies, 2 runs (22 atoms, 4×4×4 k-mesh): 10 s (bands at 5 k-points) and 14 s (bands at 20 k-points) on 4 vCPUs (AMD EPYC).", "The learned potential PET-OMat, relaxations of the shaken end members, with the choice of their supercell (88 atoms): 2.1 min on 4 vCPUs (AMD EPYC).", "icet and the learned potential PET-OMat, search for a special quasirandom structure, and its relaxation to start DFT from, 2 runs (88 atoms): 89 to 99 s each on 4 vCPUs (AMD EPYC).", "HSE06 single point with band energies (88 atoms, 8 k-points, bands at 3 k-points, spin-polarised): 16 min on 32 vCPUs (Intel Xeon).", "Together these used 46 vCPU-hours.", "Its runs, timed or not, include those on its pure end members."]}}